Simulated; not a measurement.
{"formula": "Ce2O2Te", "space_group": "I4/mmm", "property": "Bader charges", "method": {"name": "r²SCAN, with Bader's analysis of the density", "program": "our DFT code", "known_error": "In our tests on over 100 crystals, our DFT code's and VASP's mean charges of an element differed by 0.01 e in the median, and by about 0.3 e at most, in perchlorates, where our DFT code's match a calculation with all the electrons."}, "notes": ["A Bader charge is not an oxidation state: in a salt it's usually smaller, and in an alloy it also counts how the atoms share the space.", "Our own script averages the atoms' charges, and gives any maximum of the density on a bond between two like atoms of a non-metal or metalloid to those atoms.", "The values leave out spin–orbit coupling.", "The remaining notes are on the crystal's structure and ground state.", "r²SCAN leaves the 4f electron of trivalent Ce at the Fermi level, which can make an insulator a metal. A partly filled 4f shell has several states in r²SCAN, and a calculation can end in one that is up to 0.1 eV per atom above the lowest.", "Beside the open 4f shell of trivalent Ce, Eu or Yb, the gap in r²SCAN usually opens at the 4f levels, and was 4 to 8 times too narrow in our tests on five oxides.", "r²SCAN can choose the wrong magnetic order, or give one to a crystal that really has none."], "caution": "The crystal's structure or ground state is in some doubt; see the notes after the results.", "structure": {"cell": {"a": 4.079, "c": 12.968}, "sites": [["Ce", "4e", 0, 0, 0.3414], ["O", "4d", 0, 0.5, 0.25], ["Te", "2a", 0, 0, 0]], "relaxed_in": "r²SCAN", "starting_structure": "a measured one from the Crystallography Open Database"}, "values": {"mean_charges_e": {"Ce": 1.98, "O": -1.34, "Te": -1.3}, "mean_basin_volumes_Å3": {"Ce": 19.5, "O": 13.4, "Te": 42.0}}, "ground_state": {"method": "r²SCAN", "program": "our DFT code", "energy_above_hull_meV_per_atom": 0, "magnetic_order": "ferromagnetic", "kind_of_order_is_decided_in_this_method": false}, "notes_on_the_results": {"notes": ["The remaining notes are on the crystal's structure and ground state.", "A distortion to a lower symmetry strains the crystal by up to 0.6% and shifts atoms by up to 0.03 Å, which is averaged out in the structure that is given."]}, "run_times": {"this_property": ["Our DFT code, r²SCAN single point with Bader charges (10 atoms, 200 k-points, spin-polarised): 82 s on 16 vCPUs (AMD EPYC)."]}}